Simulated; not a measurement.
{"formula": "ZnInGaO4", "space_group": "R3m", "property": "a dopant's or impurity's charge states, levels and formation energy", "of": {"defect": "Gd on In's site"}, "series": ["Guests on In's site in ZnInGaO4 (R3m)", "Gd on In's site in different crystals"], "results": {"r²SCAN": {"method": {"name": "r²SCAN supercell at one k-point, searched from several starting structures in PBEsol, corrected for its size, and set against HSE06's band edges, with the 4f electrons of Gd held in the core, as many as Gd³⁺ has", "program": "VASP 6.6.1 for the supercells and the alignment of the band edges, and our DFT code for the host's permittivities, gap in HSE06 and competing phases, with our own scripts for the search, the relaxations and the size correction", "known_error": "As it's run here, against 16 measured levels of s and p elements on a site (12 in Si or Ge), this method was 0.09 eV off on average, or 7% of the gap (34% at worst), where guessing mid-gap is 31% off. That passed our mark. It gave no value for 2 more. The tests of the method as it's run here weren't blind: the calculation, and our rules for which values count, were refined after results on those cases had been seen, though nothing was fitted to them. Any level at which the 4f shell of Gd gains or loses an electron is missing, and so is any charge that needs one. Formation energies were checked only for 8 interstitial 3d metals in Si, and were 0.43 eV (16%) from measured ones on average, and mostly too low.", "formation_energies": "They are VASP's, all raised by 0.30 eV, which is our DFT code's difference from it on single points at a charge of 0, each with its own elements. That is because VASP's PAW files here are lighter. The codes' difference can change with the guest's valence and bonds, so at another charge most of that shift may not apply."}, "values": {"host_band_gap_in_HSE06_eV": 3.03, "stable_charges": [0], "further_charges_may_be_stable": true, "transition_levels": [], "formation_energy_with_fermi_level_at_valence_band_top_eV": {"0": 0.71}, "formation_energy_with_fermi_level_in_mid_gap_eV": 0.71, "growth_for_these_energies": {"favours_the_defect": "most", "chemical_potentials_from_elements_at_0_K_eV": {"Gd": -7.92, "In": -2.98}, "in_equilibrium_with": ["the phases into which the crystal would decompose, in its place", "solid ZnO from the Materials Project", "solid In₂O₃ from the Materials Project", "solid ZnGa₂O₄ from the Materials Project", "solid Gd₃Ga₅O₁₂ from the Materials Project"]}}, "bader_charges": {"method": "Bader's partition of r²SCAN's density in our DFT code, on VASP's structures and spins, in units of e. They are usually much smaller than formal charges.", "by_the_cell's_charge": {"0": {"guest": 2.21, "atom_that_it_replaces": 1.96, "nearest_neighbours": [{"element": "O", "count": 7, "mean_charge": -1.34, "in_the_perfect_crystal": -1.31}]}}}, "second_code": {"method": "Our DFT code repeated the stable states in r²SCAN as single points on VASP's structures and spins, with its own PAW files and its own energies of the elements. It then searched each for a lower electronic state, with the spin free and the atoms held. The structures, the band edges, any change in a larger supercell and any hydrogen-like estimate are taken from the first calculation, so those aren't checked. For a localised carrier only the closed shell at its structure was repeated, since its energy is taken from that.", "formation_energy_from_the_elements_in_mid_gap": {"VASP_eV": -4.52, "dft_eV": -4.22, "difference_as_percent": 6.6}, "search_by_charge": {"0": "It found no state more than 0.05 eV lower."}}}, "HSE06": {"method": {"name": "HSE06 supercell at one k-point, with the atoms relaxed from where r²SCAN left them after a search in PBEsol, and also from where the other hybrid did, and corrected for its size, with the 4f electrons of Gd held in the core, as many as Gd³⁺ has", "program": "Our DFT code, after the semilocal runs in VASP 6.6.1, with our own scripts for the search, the relaxations and the size correction", "known_error": "As it's run here, against 18 measured levels of s and p elements on a site (13 in Si or Ge), this method was 0.08 eV off on average, or 9% of the gap (36% at worst), and mostly too high, where guessing mid-gap is 32% off. That passed our mark. The tests of the method as it's run here weren't blind: the calculation, and our rules for which values count, were refined after results on those cases had been seen, though nothing was fitted to them. Any level at which the 4f shell of Gd gains or loses an electron is missing, and so is any charge that needs one."}, "values": {"stable_charges": null, "transition_levels": null}}, "DD-RSH-CAM": {"method": {"name": "DD-RSH-CAM supercell at one k-point, with the atoms relaxed from where r²SCAN left them after a search in PBEsol, and corrected for its size, with the 4f electrons of Gd held in the core, as many as Gd³⁺ has", "program": "Our DFT code, after the semilocal runs in VASP 6.6.1, with our own scripts for the search, the relaxations and the size correction", "known_error": "As it's run here, against 16 measured levels of s and p elements on a site (13 in Si or Ge), this method was 0.10 eV off on average, or 10% of the gap (42% at worst), and mostly too high, where guessing mid-gap is 31% off. That passed our mark. It gave no value for 2 more. The tests of the method as it's run here weren't blind: the calculation, and our rules for which values count, were refined after results on those cases had been seen, though nothing was fitted to them. Any level at which the 4f shell of Gd gains or loses an electron is missing, and so is any charge that needs one."}, "values": {"host_band_gap_eV": 4.49, "stable_charges": [1, 0], "further_charges_may_be_stable": true, "transition_levels": [{"charges": "+1/0", "above_valence_band_eV": 1.14, "below_conduction_band_eV": 3.35}], "capture_of_a_carrier": {"charge_before": 1, "captures": "electron", "zero_phonon_line_eV": 3.35, "relaxation_energy_eV": 1.33, "mean_phonon_energy_meV": 40, "huang_rhys_factor": 33.0, "classical_barrier_to_nonradiative_capture_eV": 0.77, "emission_peak_if_radiative_eV": 2.02, "emission_width_at_300_K_eV": 0.67}}}}, "agreement": "The functionals r²SCAN and DD-RSH-CAM disagree on whether this defect can turn positive (a donor level): in r²SCAN it is stable at a charge of 0; in DD-RSH-CAM at +1 and 0. A level counts here however deep it is, and needn't dope the crystal. In r²SCAN a state at a disputed charge isn't counted, so that difference may not be real. Further charges may be stable in each. The defect has no settled list of charges in HSE06. No level has a value in two of them. Levels that aren't settled in HSE06 are left out of this comparison, and may differ more. These results aren't independent: the hybrids start from r²SCAN's structures and spins, or from each other's, and try no other charge, and r²SCAN takes HSE06's band edges.", "formation_energy_from_the_elements_in_mid_gap": {"about": "The guest comes from its element at 0 K, and any atom that it replaces returns to its own, so no compound limits their chemical potentials. The Fermi level is in the middle of HSE06's gap, and each method has its own lowest charge there. The elements have r²SCAN's structures and magnetic orders in each method, but for weak moments and moves worth under 0.05 eV, and any change that r²SCAN found in a larger supercell is added in each. Unless it's noted otherwise, the r²SCAN and rev-vdW-DF2 values are VASP's, shifted by our DFT code's difference from it on single points in r²SCAN. The HSE06 value comes from the same code and supercells as its levels, with no dispersion forces. The rev-vdW-DF2 value comes from single points in VASP on r²SCAN's structures and spins, at each charge within 0.5 eV of the lowest in r²SCAN. HSE06's and rev-vdW-DF2's formation energies haven't been checked against measurements. The shift of VASP's values is 0.30 eV upwards. The 4f electrons of Gd are held in the core, in the metal too, which may move all these values alike by some tenths of an eV.", "r²SCAN": {"program": "VASP, shifted towards our DFT code", "charge": 0, "energy_eV": -4.22}, "HSE06": {"no_value": "It isn't settled in this method."}, "rev-vdW-DF2": {"program": "VASP, shifted towards our DFT code", "charge": 0, "energy_eV": -4.16}, "agreement": {"on_the_sign": "they agree", "spread_eV": 0.06, "spread_as_percent_of_the_mean_size": 1}}, "explaining_quantities": {"about": "These are for the first supercell, and the charges that came out stable, except those whose energy is only an estimate. Each functional relaxes from the last one's structure, and stops once it's predicted to gain under 8 meV more (16 in r²SCAN, after its first step), so distances may be a few hundredths of an Å off its own minimum, or still the last one's. One k-point can split bonds that should be equal, by as much as 6% for a soft centre in a narrow gap, and so a splitting of that size doesn't show a real distortion. A guest's move off its site may be false too. Orbitals are Kohn–Sham ones at the supercell's one k-point, which misses the band edges, and count from that functional's own valence-band top with no correction for the cell's charge, so they aren't transition levels. The nearest atoms needn't all be bonded.", "host_band_edges_on_r²SCAN's_structure_with_the_mean_potentials_aligned": {"r²SCAN": {"valence_band_top_eV": 0.0, "conduction_band_bottom_eV": 1.76}, "HSE06": {"valence_band_top_eV": -0.96, "conduction_band_bottom_eV": 2.07}}, "host_static_permittivity_in_r²SCAN_principal_values": [9.4, 9.4, 13.0], "r²SCAN": {"moments_and_shares": "within VASP's atomic spheres", "nearest_atoms_of_the_replaced_atom_Å": {"O": [2.18, 2.19, 2.19, 2.19, 2.19, 2.19]}, "by_charge": {"+1": {"is_settled": false, "nearest_atoms_Å": {"O": [2.27, 2.28, 2.29, 2.31, 2.31, 2.32, 2.61]}, "guest_off_its_site_Å": 0.2, "largest_move_of_a_host_atom_Å": 0.24, "percent_of_the_trapped_carrier_on_the_guest": 0}, "0": {"nearest_atoms_Å": {"O": [2.28, 2.28, 2.28, 2.33, 2.34, 2.34, 2.63]}, "guest_off_its_site_Å": 0.19, "largest_move_of_a_host_atom_Å": 0.22, "the_cell's_moment_μB": 0, "highest_filled_orbital": {"eV": -0.11, "percent_on_the_guest": 0}, "lowest_empty_orbital": {"eV": 2.84, "percent_on_the_guest": 1}}}}, "HSE06": {"moments_and_shares": "Hirshfeld's and Voronoi's, in our DFT code", "nearest_atoms_of_the_replaced_atom_Å": {"O": [2.18, 2.18, 2.18, 2.18, 2.19, 2.19]}, "by_charge": {"0": {"is_settled": false, "nearest_atoms_Å": {"O": [2.28, 2.28, 2.28, 2.32, 2.33, 2.33, 2.64]}, "guest_off_its_site_Å": 0.17, "largest_move_of_a_host_atom_Å": 0.22, "the_cell's_moment_μB": 0, "highest_filled_orbital": {"eV": -0.11, "percent_on_the_guest": 0}, "lowest_empty_orbital": {"eV": 4.16, "percent_on_the_guest": 0}}}}, "DD-RSH-CAM": {"moments_and_shares": "Hirshfeld's and Voronoi's, in our DFT code", "nearest_atoms_of_the_replaced_atom_Å": {"O": [2.18, 2.18, 2.18, 2.18, 2.19, 2.19]}, "by_charge": {"+2": {"is_settled": false, "nearest_atoms_Å": {"O": [2.18, 2.18, 2.28, 2.31, 2.32, 2.36, 2.45]}, "guest_off_its_site_Å": 0.37, "largest_move_of_a_host_atom_Å": 1.05, "the_cell's_moment_μB": 0, "highest_filled_orbital": {"eV": 0.13, "percent_on_the_guest": 0}, "lowest_empty_orbital": {"eV": 5.33, "percent_on_the_guest": 1}}, "+1": {"nearest_atoms_Å": {"O": [2.28, 2.29, 2.31, 2.32, 2.32, 2.33, 2.64]}, "guest_off_its_site_Å": 0.14, "largest_move_of_a_host_atom_Å": 0.25, "the_cell's_moment_μB": 1, "moment_on_the_guest_μB": 0.0, "highest_filled_orbital": {"eV": -0.03, "percent_on_the_guest": 0}, "lowest_empty_orbital": {"eV": 3.49, "percent_on_the_guest": 0}}, "0": {"nearest_atoms_Å": {"O": [2.28, 2.28, 2.28, 2.33, 2.34, 2.34, 2.66]}, "guest_off_its_site_Å": 0.16, "largest_move_of_a_host_atom_Å": 0.21, "the_cell's_moment_μB": 0, "highest_filled_orbital": {"eV": -0.05, "percent_on_the_guest": 0}, "lowest_empty_orbital": {"eV": 5.65, "percent_on_the_guest": 0}}}}}, "structure": {"host": {"relaxed_in": "r²SCAN", "relaxed_by": "our DFT code", "cell": {"a": 3.311, "c": 25.765}, "sites": [["Zn", "3a", 0, 0, 0], ["In", "3a", 0, 0, 0.2157], ["Ga", "3a", 0, 0, 0.4317], ["O", "3a", 0, 0, 0.0977], ["O", "3a", 0, 0, 0.3553], ["O", "3a", 0, 0, 0.5074], ["O", "3a", 0, 0, 0.9235]], "starting_structure": "a calculated one from the Materials Project"}, "defect_in_r²SCAN": {"supercell_vectors_Å": [[-4.966, -8.601, 0.0], [4.966, -8.601, 0.0], [-1.655, -4.779, 8.588]], "the_16_nearest_atoms_from_the_guest_by_charge_Å": {"+1, not settled": [["O", 1.8, -1.05, -0.91], ["O", -1.83, -1.05, -0.87], ["O", -0.05, 2.09, -0.94], ["O", 1.68, 0.99, 1.24], ["O", -1.68, 0.97, 1.25], ["O", 0.0, -1.95, 1.26], ["O", 0.0, -0.01, -2.61], ["In", 1.66, 2.89, 0.19], ["In", -1.66, -2.89, 0.24], ["In", 3.34, 0.0, 0.23], ["In", -3.34, 0.01, 0.26], ["In", -1.67, 2.89, 0.27], ["In", 1.67, -2.9, 0.22], ["Ga", -1.68, -0.99, -2.82], ["Ga", 0.03, 1.91, -2.84], ["Ga", 1.69, -0.97, -2.83]], "0": [["O", -0.01, 2.09, -0.91], ["O", 1.81, -1.05, -0.91], ["O", -1.81, -1.04, -0.91], ["O", -1.71, 0.98, 1.25], ["O", -0.01, -1.97, 1.26], ["O", 1.7, 0.99, 1.26], ["O", 0.0, 0.0, -2.63], ["In", -1.67, -2.88, 0.2], ["In", 1.66, 2.89, 0.2], ["In", 1.67, -2.89, 0.22], ["In", 3.34, 0.0, 0.22], ["In", -1.67, 2.89, 0.22], ["In", -3.34, 0.0, 0.22], ["Ga", 1.69, -0.97, -2.83], ["Ga", 0.0, 1.94, -2.84], ["Ga", -1.68, -0.97, -2.84]]}}}, "notes": {"on all the methods": ["Charges from +2 to −2 were calculated, in a supercell of 63 atoms whose images lie 9.9 Å apart. There, at one mean-value k-point, away from Γ, VASP relaxed 29 defect structures with PBEsol, and then, with r²SCAN, the best at each charge that the defect held. A relaxation stops, often at its first step in the second functional, once it is predicted to gain under 4 meV more in the first or 8 meV in the second (16 after its first step), and that gain is counted. One that runs out of steps may have up to 50 meV left. The size correction (after Kumagai and Oba) uses a static permittivity of 9.4 to 13.0 by axis. Of the structures in PBEsol, 4 began from random distortions, at a charge of 0. Where PBEsol left other forms near the best there, the lowest few were relaxed in r²SCAN too. That stage found no clearly lower state that is counted.", "An electron that might trap itself beside it wasn't sought.", "Every value leaves out spin–orbit coupling, which in r²SCAN narrows the host's gap by 0.02 eV (1%).", "The host was relaxed with its symmetry kept. On a coarser k-mesh that both codes took, VASP's gap with the supercell's PAW files differs from our DFT code's in HSE06 by −0.051 eV (−1.7%), and in DD-RSH-CAM by −0.065 eV (−1.5%). The conduction-band bottom is set by our DFT code's gap, so depths below it from VASP's cells would change by as much against VASP's own.", "DD-RSH-CAM's share of exact exchange comes from the electronic permittivity in r²SCAN, and wasn't made self-consistent. Fitted to the screening in the random-phase approximation on r²SCAN's bands, its inverse range is 1.45 Å⁻¹.", "The search can still miss a lower structure. In 91 settled defects of a random sample, twelve further random starting structures at each charge that they held lowered the least energy at some Fermi level by over 0.1 eV in 11, in r²SCAN's first supercell. The median of those falls was 0.4 eV (17% of the gap), and the largest 1.9 eV. Counting unstable charges too, 27 of 424 states fell by over 0.1 eV. This record's values include no such further random structures.", "To scale any error here, 0.1 eV is 3.3% of this crystal's gap in HSE06. The tests and other runs of ours that the methods' notes cite mostly used earlier builds of the programs."], "on r²SCAN": ["Aligned by the mean electrostatic potential, HSE06's valence-band top lies 0.96 eV below r²SCAN's, and its conduction-band bottom 0.32 eV above r²SCAN's, whose gap is 1.76 eV with the supercell's settings. Unless it is said below, a deep level stays put while those edges move, so its depth changes by that edge's shift.", "With r²SCAN, VASP also ran the states that are stable or nearly so in a larger supercell, of 175 atoms whose images lie 12.8 Å apart, but at a charge of +1, a carrier that was held in the first cell didn't stay localised there by our test, which can be too strict. So they all keep the first cell's energies, of which that state's is less sure than usual. In the larger cell the trapped hole spread out. So it isn't settled that the hole traps itself, and its trapped structure may come from the first cell's small size.", "At a charge of 0, it has 7 O at 2.28 to 2.63 Å, where In had 6 O at 2.19 Å. At a charge of +1 the defect has the localised hole. 27% of its orbital is on one Zn, with 51% in all on four O nearby. The Zn's 4 bonds to O, of 1.97 to 2.01 Å, shorten by 0.02 Å.", "These energies put the crystal 22 meV per atom above its competing phases of other formulas, which is within the functional's error, so it is taken as level with them, which narrows the chemical potentials' range or fixes them.", "The following capture's numbers are only for information, and aren't settled, since the energy of one of its two charges isn't. At a charge of +1 the defect can capture an electron from the conduction-band bottom, which frees 2.67 eV. The atoms then move, by 1.9 amu^½ Å in mass-weighted distance, and give 0.66 eV to phonons, so the emission peaks at 2.01 eV. Of that relaxation, 0.28 eV is the correction for the cell's size, mostly for the ions' polarisation beyond it. The motion and its forces are only those within the cell. By the forces that set off that motion, the phonons' mean energy is 57 meV, and so the Huang–Rhys factor is 12. That makes the band 0.46 eV wide at half its height in the cold, and 0.51 eV at 300 K. The two states' parabolas cross 1.5 eV up, which is the classical barrier to capture without light. Any error in HSE06's gap passes into these energies.", "The 4f electrons of Gd are held in the core, so any band edge, level or trapping that they would bring is left out.", "At a charge of +1 the hole was trapped only in the first supercell, so it may be shallow, and that charge's energy and levels aren't settled. Whether a charge more positive than 0 is stable isn't known, since that turns on an energy that this method can't give.", "These numbers aren't settled, and are only for information. With the Fermi level at the valence-band top, the formation energy came out at 1.37 eV at a charge of +2 and 0.36 eV at +1. A localised carrier's energy is from an orbital of the distorted cell without it, and moves with its band edge from r²SCAN to HSE06. Counted from the valence-band top, the runs put the level (+1/0) at 0.36 eV.", "O₂ is taken as no richer than at 1000 K and 1 bar, and all else is at 0 K.", "HSE06 often makes so wide a gap too narrow, by a few tenths of an eV or, in the widest, by over 2 eV, so levels may lie further from one edge or both than is given, and one just inside the true gap may be missed. The edges' error also passes into the formation energies of charged states, and of those with a shallow or localised carrier.", "The chemical potentials rest on energies at 0 K in r²SCAN, by our DFT code, of the elements, the host and any competing phases, each relaxed within its symmetry and searched for lower magnetic states in small cells. Those phases were picked from lists of known and predicted crystals by earlier calculations and learned potentials' estimates, so one may have been missed. Unmeasured cells that seem to be only the host with a little of the guest weren't counted.", "The formation energy depends only on the difference between the two chemical potentials, and other pairs may give the same.", "In our DFT code's runs too the 4f electrons of Gd were held in the core, which can put a potential that is counted from the metal some tenths of an eV off.", "Only the nearest neighbours are listed, so longer bonds may be left out."], "on HSE06": ["Our DFT code then relaxed the perfect cell and four of the defect's structures in HSE06, on the same lattice. The perfect cell's atoms moved by up to 0.01 Å, which gained 0.02 eV, and the defect's structures were given the same moves beforehand. The valence-band top and the gap of 3.06 eV are HSE06's by our DFT code for the crystal's own cell, whose atoms were relaxed likewise, but on a k-mesh and with its symmetry kept. That widened the gap by 0.03 eV.", "At each structure's end our DFT code searched for a lower electronic state, with the net spin free. The atoms were held in that search, so it can miss a state that is lower only once they have moved. For the states that count it found none more than 0.03 eV lower.", "At a charge of +1 the defect was also relaxed from the structure and spin that it has in DD-RSH-CAM, which gave no clearly lower state that it holds tightly.", "With r²SCAN, VASP also ran the states that are stable or nearly so in a larger supercell, of 175 atoms whose images lie 12.8 Å apart, but at a charge of +1, a carrier that was held in the first cell didn't stay localised there by our test, which can be too strict. So they all keep the first cell's energies, of which that state's is less sure than usual.", "Its levels in HSE06 aren't settled, since the study in r²SCAN, with self-interaction taken out, traps a hole on it, and the hybrid binds it less than that study does, and by under 0.6 eV if at all, starting from a structure from that study.", "Counting from the valence-band top, the study from r²SCAN's energies, in HSE06's gap of 3.03 eV on r²SCAN's structure, has (+1/0) at 0.36 eV. That study's energy at a charge of +1 isn't plain r²SCAN's, whose self-interaction tends to spread a carrier. The trapped hole's energy is taken from its orbital, as calculated in the same structure without that carrier. Not all of that study's levels are settled.", "These further numbers aren't settled. By HSE06's own states, at +2, +1 and 0, (+1/0) lies 0.10 eV above the valence-band top. The energy of so spread a hole depends on the cell. At its one k-point, the perfect crystal's highest filled level lies 0.13 eV below the valence-band top, and the hole gains up to 0.18 eV by exchange with itself."], "on DD-RSH-CAM": ["Our DFT code then relaxed the perfect cell and three of the defect's structures in DD-RSH-CAM, on the same lattice. The perfect cell's atoms moved by up to 0.02 Å, which gained 0.06 eV, and the defect's structures were given the same moves beforehand. The valence-band top and the gap of 4.49 eV are DD-RSH-CAM's by our DFT code for the crystal's own cell, whose atoms were relaxed likewise, but on a k-mesh and with its symmetry kept. That widened the gap by 0.06 eV. DD-RSH-CAM's share of exact exchange falls from 100% at short range to 24% at long range, which is the inverse of the crystal's electronic permittivity, and is half way between at 0.3 Å.", "At a charge of +2, some of the holes are in a bond between the host's own O atoms. In DD-RSH-CAM the lowest such bond that we found in the perfect crystal, calculated likewise, has its own level (+2/0) 1.17 eV above the valence-band top. The defect's state in DD-RSH-CAM lies 0.30 eV higher than it would with such holes in such bonds far away (by that bond's energy in the first supercell), so they are taken as the host's, and that method counts no charge from +2 up. Whether a charge more positive than +1 is stable isn't known.", "At each structure's end our DFT code searched for a lower electronic state, with the net spin free. The atoms were held in that search, so it can miss a state that is lower only once they have moved. For the states that count it found none more than 0.03 eV lower.", "With r²SCAN, VASP also ran the states that are stable or nearly so in a larger supercell, of 175 atoms whose images lie 12.8 Å apart, but at a charge of +1, a carrier that was held in the first cell didn't stay localised there by our test, which can be too strict. So they all keep the first cell's energies, of which that state's is less sure than usual.", "As the Fermi level rises through the gap, the defect's charge seems to go from +2 to +1, then 0. (+2/+1) isn't settled, and came out 0.78 eV above the valence-band top and 3.71 eV below the conduction-band bottom. (+1/0) lies 1.14 eV above the valence-band top and 3.35 eV below the conduction-band bottom. No negative state was found to be stable in the gap.", "Counting from the valence-band top, the study from r²SCAN's energies, in HSE06's gap of 3.0 eV, has (+1/0) at 0.36 eV. That puts (+1/0) 2.67 eV below HSE06's conduction-band bottom. That study's energy at a charge of +1 isn't plain r²SCAN's, whose self-interaction tends to spread a carrier. The trapped hole's energy is taken from its orbital, as calculated in the same structure without that carrier. Not all of that study's levels are settled.", "At a charge of 0, it has 7 O at 2.28 to 2.66 Å, where In had 6 O at 2.18 Å. At a charge of +1, with one unpaired electron and 86% of the atoms' spin on one O, it has 7 O at 2.28 to 2.64 Å, where In had 6 O at 2.18 Å. At a charge of +2, it has 7 O at 2.18 to 2.45 Å, where In had 6 O at 2.18 Å, and lies 0.4 Å off the site, and 2 O atoms have moved 1.0 Å off their sites, and two O have formed a bond of 1.47 Å.", "The defect's own relaxation in DD-RSH-CAM gained 0.12 eV at +2, 0.54 eV at +1 and 0.02 eV at 0. With self-interaction taken out, the study in r²SCAN traps a hole 0.36 eV from the valence-band top, at a charge of +1. Methods can differ by half an eV or more on such a carrier, even on one structure.", "At a charge of +1 the defect can capture an electron from the conduction-band bottom, which frees 3.35 eV. The atoms then move, by 3.7 amu^½ Å in mass-weighted distance, and give 1.33 eV to phonons, so the emission peaks at 2.02 eV. Of that relaxation, 0.22 eV is the correction for the cell's size, mostly for the ions' polarisation beyond it. The motion and its forces are only those within the cell. By the forces that set off that motion, the phonons' mean energy is 40 meV, and so the Huang–Rhys factor is 33. That makes the band 0.54 eV wide at half its height in the cold, and 0.67 eV at 300 K. The two states' parabolas cross 0.77 eV up, which is the classical barrier to capture without light. Any error in DD-RSH-CAM's gap passes into these energies. Stiff modes rule the phonons' mean energy, so the Huang–Rhys factor is a lower bound. This isn't the light of a transition within Gd's own d or f shells, which wasn't calculated. This hybrid's light, as it's calculated here, wasn't checked against measurement. In r²SCAN a carrier at a charge of +1 didn't stay localised in the larger supercell. The hybrid wasn't run there, so the first cell's small size may be what holds its own, and this capture's numbers are less sure.", "The 4f electrons of Gd are held in the core, so any band edge, level or trapping that they would bring is left out.", "In the study in r²SCAN, the last hole at a charge of +1 is bound hardly more deeply, if at all, than one that traps itself in the perfect crystal, which gains perhaps 0.25 eV with its self-interaction avoided. So it may belong or pass to the host, and that charge may not be stable. In our tests on oxides of Zn, Cd or main-group metals, DD-RSH-CAM's gap was usually wider than the measured one, in nine of them by 0.7 eV on average. So this gap may be too wide, and levels may lie nearer one edge or both than is given.", "The search can miss holes that are trapped on separate anions, and the hybrid was given a further start for them only where its notes say so, on one choice of atoms. So a state with several holes may lie lower than any here, by some tenths of an eV or more, which would move or add levels on the valence band's side.", "This Gd has no valence electron left to give once the defect's charge is 0, so at +2 the further holes are on the host's atoms.", "Only the nearest neighbours are listed, so longer bonds may be left out."]}, "run_times": ["HSE06 single point, with a search for lower states, in our DFT code (63 atoms): 171 s on 8 vCPUs (AMD EPYC).", "HSE06 relaxation, with a search for lower states, in our DFT code (63 atoms): 124 s on 8 vCPUs (AMD EPYC).", "HSE06 band edges of the host in our DFT code (7 atoms): 11 s on 16 vCPUs (AMD EPYC).", "HSE06 relaxation of the host's own cell in our DFT code (7 atoms): 36 s on 8 vCPUs (AMD EPYC).", "HSE06 band edges of the host in our DFT code (7 atoms): 19 s on 8 vCPUs (AMD EPYC).", "HSE06 relaxation, with a search for lower states, in our DFT code, 4 runs (63 atoms): 15 to 47 s each on one H200.", "DD-RSH-CAM single point, with a search for lower states, in our DFT code (63 atoms): 296 s on 8 vCPUs (AMD EPYC).", "DD-RSH-CAM relaxation, with a search for lower states, in our DFT code, 2 runs (63 atoms): 214 to 366 s each on 8 vCPUs (AMD EPYC).", "DD-RSH-CAM band edges of the host in our DFT code (7 atoms): 19 s on 16 vCPUs (AMD EPYC).", "DD-RSH-CAM relaxation of the host's own cell in our DFT code (7 atoms): 60 s on 8 vCPUs (AMD EPYC).", "DD-RSH-CAM band edges of the host in our DFT code (7 atoms): 63 s on 8 vCPUs (Intel Xeon).", "DD-RSH-CAM relaxation, with a search for lower states, in our DFT code, 3 runs (63 atoms): 25 to 77 s each on one H200.", "DD-RSH-CAM single point, with a search for lower states, in our DFT code (63 atoms): 12 s on one H200.", "r²SCAN single point, with a search for lower states, in our DFT code, 3 runs (63 atoms): 30 to 36 s each on 8 vCPUs (AMD EPYC).", "r²SCAN single point of a reference in our DFT code, 2 runs (1 to 2 atoms): 4 to 6 s each on 8 vCPUs (AMD EPYC)."]}